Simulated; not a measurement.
{"formula": "NbRhIr4", "space_group": "Cmmm", "property": "optical response and colour of a metal", "method": {"name": "r²SCAN", "program": "dft", "known_error": "In our tests on 21 metals, its reflectance near 633 nm missed the measured one by 4 percentage points in the median, but by 19 to 28 in copper, TiN and AuAl₂, and in an earlier test by 38 in VN."}, "notes": ["The spectrum is that of independent particles, without local fields or spin–orbit coupling. The free electrons' damping isn't calculated, but taken as 0.1 eV. The transitions between bands are smeared by 0.1 eV, and their lifetimes, which would smooth peaks and dips, are left out.", "A reflectance is a flat surface's at normal incidence, and the colour is that of its mirror reflection in daylight. They and ε are means over polarisations. The film is free-standing and has that mean ε, and the sunlight is AM1.5G. The sphere is far smaller than the wavelength, and a value for a range is a mean over photon energy.", "The lowest plasmon is taken as the first energy at which ε₁ rises through zero with an ε₂ under 2, or under 5 if that zero is sharp. The strongest peak of energy loss can lie far higher. Over 8 eV ε₁ often grazes zero, so the plasmon can be many eV wide, and another zero could have counted. Its energy hasn't been tested against measurement."], "values": {"unscreened_plasma_energy_of_free_electrons_eV": 5.6, "least_unscreened_plasma_energy_over_polarisations_eV": 4.35, "polarisation_of_plasmon_and_onset": "along c", "lowest_plasmon_eV": 13.39, "interband_onset_eV": null, "reflectance_percent": {"450 nm": 65, "550 nm": 66, "633 nm": 68, "650 nm": 68}, "permittivity_at_633_nm": {"ε1": -5.7, "ε2": 43}, "interband_ε2": {"0.5 eV": 116, "0.75 eV": 93, "1 eV": 64, "1.25 eV": 45, "1.5 eV": 46, "2 eV": 42, "3 eV": 29, "5 eV": 9.7}, "plasmonic_quality_−ε1/ε2_at_633_nm": 0.13, "colour_CIELAB": {"L*": 85, "a*": 1, "b*": 1, "C*": 2}, "sunlight_absorbed_by_an_opaque_piece_percent": 30, "daylight_through_a_10_nm_film_percent": 10, "width_of_hyperbolic_range_eV": 0.0, "absorption_of_a_small_sphere_in_water_um2_per_um3": {"400 to 700 nm": 7.6, "700 to 1350 nm": 2.8}, "mean_interband_ε2_from_800_to_2500_nm": 69}, "structure": {"cell": {"a": 3.87, "b": 11.649, "c": 3.881}, "sites": [["Nb", "2a", 0, 0, 0], ["Rh", "2c", 0.5, 0, 0.5], ["Ir", "4i", 0, 0.3377, 0], ["Ir", "4j", 0, 0.17, 0.5]], "relaxed_in": "r²SCAN", "starting_structure": "a calculated one from the Alexandria database"}, "ground_state": {"method": "r²SCAN", "program": "dft", "energy_above_hull_meV_per_atom": 64, "magnetic_order": "none"}, "notes_on_the_results": {"notes": ["The free electrons' plasma energy is 5.60 eV (5.7 along a, 4.4 along b and 6.5 along c). The plasmon is given for light polarised along c, where the crystal conducts best. That polarisation's ε₁ first rises through zero at 9.53 eV, but with an ε₂ of 2.9 that is too damped to count as a plasmon. With such a loss a zero counts only if its width is under a fifth of its energy, and this one's width is 2.45 eV. The lowest zero that is sharp, or has little loss, is the plasmon at 13.39 eV.", "For light polarised along c, the ε₂ of the transitions between bands is already over 1 at 0.3 eV, the lowest energy that is looked at, so no onset is given. A clear window, in which it stays under 1 just above the plasmon, is looked for only where the plasmon lies under 5 eV.", "At 633 nm, depending on the polarisation, it reflects 66% along a, 67% along b and 69% along c, a contrast of 3 points.", "The absorption of a small sphere of it in water has no strong, clear peak between 0.5 and 5 eV, but rises to 41 μm² per μm³ by 5 eV. The sphere's plasmon needs ε₁ near −3.5 and a small ε₂.", "From 1.33 eV to 1.93 eV, ε₁ is negative for one polarisation and positive for another. But to count as hyperbolic it has to be larger in size than ε₂ in both, and no such range is 0.05 eV wide. Within that stretch it comes nearest at 1.43 eV, where ε is 6.8 + 40i along a, −6.9 + 55i along b and −7.4 + 45i along c."]}, "run_times": {"this_property": ["r²SCAN single point with independent-particle optics (6 atoms, 672 k-points, 336-point k-mesh for the optics, 110 bands, k·p interpolation between the k-points): 1.8 min on 4 vCPUs (Intel Xeon)."]}}